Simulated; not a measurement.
{"formula": "Na2Pb2Ge2O7", "space_group": "P-3", "property": "relaxed structure and formation energy", "method": {"name": "r²SCAN", "program": "dft", "known_error": "On oxides and halides in our tests, it missed measured formation enthalpies by 0.07 eV per atom and volumes by 1% on average. Its competing phases and elements may have used any of our builds. Put on one zero, their energies agreed within 0.13 meV per atom in nine of ten, but about one magnetic run in fifty ended in another state."}, "notes": ["A learned potential took the relaxation's first steps, and DFT finished it. No distortion of lower symmetry was looked for, except any that an order of spins or orbitals brings, so the crystal may be unstable against one.", "The values with spin–orbit coupling rest on a further run, with no atom moved. All the others leave it out. In our tests on four compounds of Pb, formation energies lay 0.12 eV per atom below measured enthalpies on average without the coupling, and 0.03 below with it.", "The hull is built from a list of measured and predicted phases of these elements, in the same method. Most of those were relaxed by a learned potential and then loosely by DFT, which in a few left the potential's cell as it was.", "Without spin–orbit coupling, which lowers free atoms of Tl, Pb, Bi and Po, the cohesive energy is too high.", "A label such as O1 counts that element's sites, in the structure's order.", "The formation energy is relative to bcc Na, fcc Pb, diamond Ge and O₂ molecules.", "Our list of phases has no other structure of this formula, so none was compared.", "The gap in r²SCAN is typically 20 to 30% too narrow, by our tests."], "values": {"formation_energy_eV_per_atom": -1.729, "energy_above_hull_meV_per_atom": 0, "cohesive_energy_eV_per_atom": 4.45, "band_gap_eV": 3.15, "gap_is_direct": false, "least_direct_gap_eV": 3.49, "density_g_per_cm3": 6.01, "volume_Å3_per_atom": 15.26, "magnetic_order": "none", "formation_energy_with_spin_orbit_eV_per_atom": -1.693, "band_gap_with_spin_orbit_eV": 3.05, "least_direct_gap_with_spin_orbit_eV": 3.4, "dimensions_of_bonding": 3, "is_polar": false, "nearest_neighbours_Å": {"Ge–O": 1.75, "Pb–O": 2.23, "Na–O": 2.4}, "neighbours": {"Na": "6 O (3 at 2.40 and 3 at 2.54 Å) [NaO₆ octahedron, angles 73 to 102°]", "Pb": "3 O at 2.23 Å [PbO₃ trigonal pyramid]", "Ge": "4 O (3 at 1.75 and 1 at 1.80 Å) [GeO₄ tetrahedron, angles 106 to 113°]", "O1": "2 Ge at 1.80 Å (180° apart)", "O2": "1 Ge at 1.75 Å, 1 Pb at 2.23 Å and 2 Na at 2.40 and 2.54 Å"}, "shortest_distances_of_other_pairs_Å": {"Na–Pb": 3.24, "Na–Na": 3.3, "Pb–Ge": 3.33, "Na–Ge": 3.54, "Ge–Ge": 3.61, "Pb–Pb": 3.66}, "lowest_mixture_of_other_formulas": [{"formula": "Na2GeO3", "space_group": "Cmc2_1", "share_of_atoms": 0.462, "formation_energy_eV_per_atom": -1.948, "structure_is_from": "the Materials Project"}, {"formula": "Pb5Ge3O11", "space_group": "P3", "share_of_atoms": 0.365, "formation_energy_eV_per_atom": -1.567, "structure_is_from": "the Materials Project"}, {"formula": "Pb3GeO5", "space_group": "P2_1", "share_of_atoms": 0.173, "formation_energy_eV_per_atom": -1.475, "structure_is_from": "the Materials Project"}], "energy_above_that_mixture_meV_per_atom": -2}, "structure": {"cell": {"a": 5.542, "c": 7.459}, "sites": [["Na", "2d", "1/3", "2/3", 0.4461], ["Pb", "2d", "1/3", "2/3", 0.8807], ["Ge", "2c", 0, 0, 0.2418], ["O", "1a", 0, 0, 0], ["O", "6g", 0.0539, 0.3269, 0.6945]], "relaxed_in": "r²SCAN", "before_relaxation": {"source": "a calculated one, made by putting other elements into a structure from the Materials Project or the Crystallography Open Database and relaxing it with the learned potential PET-OMat", "space_group": "P-3", "cell": {"a": 5.617, "c": 7.651}, "sites": [["Na", "2d", "1/3", "2/3", 0.4421], ["Pb", "2d", "1/3", "2/3", 0.878], ["Ge", "2c", 0, 0, 0.2393], ["O", "1a", 0, 0, 0], ["O", "6g", 0.0506, 0.325, 0.6963]]}}, "notes_on_the_results": {"notes": ["Through its 6 O, Na shares a face with 1 Pb, edges with 3 Na, and corners with 3 Pb and 6 Ge. Through its 3 O, Pb shares a face with 1 Na, and corners with 3 Na and 3 Ge. Through its 4 O, Ge shares corners with 6 Na, 3 Pb and 1 Ge (Ge–O–Ge 180°).", "The relaxed crystal is itself among the listed phases, one from OQMD.", "No moments survive from a start with parallel spins.", "The band gap is indirect, from Γ to a point near k = (0.67, −0.33, 0.1). The least direct gap lies at a point near k = (0.64, −0.31, 0.16). Here k is in the reciprocal axes of the conventional cell."]}, "run_times": {"relaxation_and_ground_state": ["The learned potential PET-MAD, first guess at the structure, which DFT may not use (13 atoms): 13 s on 4 vCPUs (AMD EPYC).", "r²SCAN single point, 3 runs (13 atoms): from 4 s (36 k-points) to 8 s (192 k-points) on 4 vCPUs, summing to 20 s.", "r²SCAN relaxation (13 atoms, 48 k-points, 5 steps): 7 s on 4 vCPUs (AMD EPYC 9R45).", "r²SCAN single point with band energies, 4 runs (13 atoms, 48 k-points): from 7 s (bands at 53 k-points) to 18 s (bands at 26 k-points) on 4 vCPUs, summing to 52 s.", "r²SCAN+SOC single point with band energies (13 atoms, 36 k-points, bands at 12 k-points): 31 s on 4 vCPUs (Intel Xeon Platinum 8259CL).", "Together these used 8.2 vCPU-minutes."]}}